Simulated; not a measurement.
{"formula": "Zn3BeTe4", "space_group": "I-42m", "property": "relaxed structure and formation energy", "method": {"name": "r²SCAN+rVV10", "program": "dft", "known_error": "On compounds with a large volume per atom in our tests, it missed measured formation enthalpies by 0.06 eV per atom and volumes by 1.7% on average. Its competing phases and elements may have used one too. Put on one zero, their energies agreed within 0.13 meV per atom in nine of ten, but about one magnetic run in fifty ended in another state."}, "notes": ["A learned potential took the relaxation's first steps, and DFT finished it. No distortion of lower symmetry was looked for, except any that an order of spins or orbitals brings, so the crystal may be unstable against one.", "The values with spin–orbit coupling rest on a further run, with no atom moved. All the others leave it out.", "The hull is built from a list of measured and predicted phases of these elements, in the same method. Most of those were relaxed by a learned potential and then loosely by DFT, which in a few left the potential's cell as it was.", "A label such as Zn1 counts that element's sites, in the structure's order.", "The formation energy is relative to hcp Zn, hcp Be and trigonal Te.", "Our list of phases has no other structure of this formula, so none was compared.", "The gap in r²SCAN+rVV10 is typically 20 to 30% too narrow, by our tests.", "With spin–orbit coupling a gap in r²SCAN+rVV10 is usually too narrow, so it needn't be nearer the real one than the gap without."], "structure": {"cell": {"a": 5.972, "c": 11.918}, "sites": [["Zn", "2a", 0, 0, 0], ["Zn", "4d", 0, 0.5, 0.25], ["Be", "2b", 0, 0, 0.5], ["Te", "8i", 0.2368, 0.2368, 0.3802]], "relaxed_in": "r²SCAN+rVV10", "before_relaxation": {"source": "a calculated one from the Alexandria database", "space_group": "I-42m", "cell": {"a": 6.053, "c": 12.066}, "sites": [["Zn", "2a", 0, 0, 0], ["Zn", "4d", 0, 0.5, 0.25], ["Be", "2b", 0, 0, 0.5], ["Te", "8i", 0.2352, 0.2352, 0.3809]]}}, "values": {"formation_energy_eV_per_atom": -0.51, "energy_above_hull_meV_per_atom": 6, "cohesive_energy_eV_per_atom": 2.88, "band_gap_eV": 2.29, "gap_is_direct": false, "least_direct_gap_eV": 2.36, "density_g_per_cm3": 5.59, "volume_Å3_per_atom": 26.56, "magnetic_order": "none", "formation_energy_with_spin_orbit_eV_per_atom": -0.5, "band_gap_with_spin_orbit_eV": 2.02, "least_direct_gap_with_spin_orbit_eV": 2.08, "dimensions_of_bonding": 3, "is_polar": false, "nearest_neighbours_Å": {"Be–Te": 2.46, "Zn–Te": 2.62}, "neighbours": {"Zn1": "4 Te at 2.64 Å [ZnTe₄ tetrahedron, angles 107 to 115°]", "Zn2": "4 Te at 2.62 Å [ZnTe₄ tetrahedron]", "Be": "4 Te at 2.46 Å [BeTe₄ tetrahedron]", "Te": "1 Be at 2.46 Å and 3 Zn (2 at 2.62 and 1 at 2.64 Å)"}, "lowest_mixture_of_other_formulas": [{"formula": "ZnTe", "space_group": "F-43m", "share_of_atoms": 0.75, "formation_energy_eV_per_atom": -0.534, "structure_is_from": "the Materials Project"}, {"formula": "BeTe", "space_group": "F-43m", "share_of_atoms": 0.25, "formation_energy_eV_per_atom": -0.461, "structure_is_from": "the Materials Project"}], "energy_above_that_mixture_meV_per_atom": 6}, "notes_on_the_results": {"notes": ["Through its 4 Te, each Zn shares corners with 8 Zn (Zn–Te–Zn 107°) and 4 Be. Through its 4 Te, Be shares corners with 12 Zn.", "No moments survive from a start with parallel spins.", "The band gap is indirect, from Γ to the zone-boundary point k = (0.5, 0.5, 0). The least direct gap lies at Γ. Here k is in the reciprocal axes of the conventional cell."]}, "run_times": {"relaxation_and_ground_state": ["The learned potential PET-MAD, first guess at the structure, which DFT may not use (8 atoms): 10 s on 4 vCPUs (AMD EPYC).", "r²SCAN+rVV10 single point, 3 runs (8 atoms): from 6 s (32 k-points) to 9 s (200 k-points) on 4 vCPUs, summing to 24 s.", "r²SCAN+rVV10 relaxation (8 atoms, 75 k-points, 5 steps): 9 s on 4 vCPUs (AMD EPYC).", "r²SCAN+rVV10 single point with band energies, 2 runs (8 atoms, 75 k-points): 19 s (bands at 49 k-points) and 31 s (bands at 25 k-points) on 4 vCPUs.", "r²SCAN+rVV10+SOC single point with band energies (8 atoms, 32 k-points, bands at 8 k-points): 20 s on 4 vCPUs (Intel Xeon).", "r²SCAN+rVV10+SOC single point with band energies (8 atoms, 32 k-points, with a search for the band edges over many further k-points): 13 s on 16 vCPUs (AMD EPYC).", "Together these used 11 vCPU-minutes."]}}